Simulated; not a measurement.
{"formula": "W3Mo13", "space_group": "Amm2", "property": "electric field gradients and quadrupole couplings", "method": {"name": "r²SCAN", "program": "dft", "known_error": "In our tests on 74 crystals, 83 quadrupole couplings of various elements lay typically 10% from the measured ones, and within 25% four times in five, though small ones can be far off."}, "notes": ["The gradients are for atoms at rest. Vzz is the tensor's principal value of largest size. A coupling is the size of eQVzz/h, for the isotope's tabulated quadrupole moment Q (Stone, IAEA, INDC(NDS)-0833, 2021). A site's number counts its element's sites in the structure's order.", "Spin–orbit coupling is left out, which can move the gradients at and beside W. In our tests it moved some heavy elements' by next to nothing, and Bi's in Bi₂Se₃ by over half.", "We haven't compared a gradient at W1 and W2 with measurement, so the known error doesn't cover it."], "caution": "Some of these results are doubtful; see the notes after them.", "structure": {"cell": {"a": 8.923, "b": 8.924, "c": 6.304}, "sites": [["W", "2a", 0, 0, 0], ["W", "4c", 0.2502, 0, 0.2509], ["Mo", "2a", 0, 0, 0.5007], ["Mo", "2b", 0.5, 0, 0.0002], ["Mo", "2b", 0.5, 0, 0.5008], ["Mo", "4c", 0.2501, 0, 0.7505], ["Mo", "4d", 0, 0.2494, 0.2506], ["Mo", "4e", 0.5, 0.2494, 0.2506], ["Mo", "8f", 0.2501, 0.2497, 0.0006]], "relaxed_in": "r²SCAN", "starting_structure": "a calculated one from the Alexandria database"}, "values": {"sites": {"W1": {"Vzz_1e21_V_per_m2": -2.28, "asymmetry": 0.84}, "W2": {"Vzz_1e21_V_per_m2": -2.0, "asymmetry": 0.42}, "Mo1": {"Vzz_1e21_V_per_m2": 0.82, "asymmetry": 0.79, "Vzz_axis": "along b", "isotope": "95Mo", "quadrupole_coupling_size_MHz": 0.434, "highest_NQR_line_MHz": 0.119}, "Mo2": {"Vzz_1e21_V_per_m2": 0.78, "asymmetry": 0.61, "Vzz_axis": "along b", "isotope": "95Mo", "quadrupole_coupling_size_MHz": 0.416, "highest_NQR_line_MHz": 0.117}, "Mo3": {"Vzz_1e21_V_per_m2": -0.51, "asymmetry": 0.92, "Vzz_axis": "along a", "isotope": "95Mo", "quadrupole_coupling_size_MHz": 0.274, "highest_NQR_line_MHz": 0.073}, "Mo4": {"Vzz_1e21_V_per_m2": -0.66, "asymmetry": 0.26, "Vzz_axis": "at 13° to its shortest bond (to Mo)", "isotope": "95Mo", "quadrupole_coupling_size_MHz": 0.35, "highest_NQR_line_MHz": 0.104}, "Mo5": {"Vzz_1e21_V_per_m2": -1.39, "asymmetry": 0.13, "Vzz_axis": "towards a neighbouring W", "isotope": "95Mo", "quadrupole_coupling_size_MHz": 0.738, "highest_NQR_line_MHz": 0.221}, "Mo6": {"Vzz_1e21_V_per_m2": 0.31, "asymmetry": 0.97, "Vzz_axis": "at 39° to its shortest bond (to Mo)", "isotope": "95Mo", "quadrupole_coupling_size_MHz": 0.164, "highest_NQR_line_MHz": 0.044}, "Mo7": {"Vzz_1e21_V_per_m2": -1.31, "asymmetry": 0.21, "Vzz_axis": "towards a neighbouring W", "isotope": "95Mo", "quadrupole_coupling_size_MHz": 0.699, "highest_NQR_line_MHz": 0.208}}}, "ground_state": {"method": "r²SCAN", "program": "dft", "energy_above_hull_meV_per_atom": 3, "magnetic_order": "none"}, "notes_on_the_results": {"notes": ["At Mo3, a coarser mesh of k-points changes the gradient by 23%.", "At Mo4, a coarser mesh of k-points changes the gradient by 20%.", "At Mo6, a coarser mesh of k-points changes the gradient by 13%.", "At Mo7, a coarser mesh of k-points changes the gradient by 10%.", "By Löwdin's projections, Mo1's d orbitals hold 5.25 electrons, and dxy + dx²−y² − (dxz + dyz)/2 − dz² is +0.01, with z along the axis of Vzz; Mo5's d orbitals hold 5.25 electrons, and dxy + dx²−y² − (dxz + dyz)/2 − dz² is −0.03, with z along the axis of Vzz; Mo7's d orbitals hold 5.25 electrons, and dxy + dx²−y² − (dxz + dyz)/2 − dz² is −0.03, with z along the axis of Vzz. These counts move charge from anions to cations, so they compare only between sites with like neighbours, and to about 0.03 electron. A positive imbalance makes Vzz more positive, but uneven p orbitals, which aren't counted, often outweigh it.", "At W1 and W2, a coarser mesh of k-points may change the gradient by up to a quarter, or by 0.04 × 10²¹ V/m² where it is small.", "Where the asymmetry is near 1, Vzz's sign and axis say little."]}, "run_times": {"this_property": ["r²SCAN single point with electric field gradients, 2 runs (16 atoms): 32 s (360 k-points) and 55 s (800 k-points) on 16 vCPUs (Intel Xeon).", "r²SCAN single point (16 atoms, 360 k-points): 34 s on 16 vCPUs (Intel Xeon).", "Together these used 32 vCPU-minutes."]}}